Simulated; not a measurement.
{"formula": "NbPdZn", "space_group": "Cmcm", "property": "electric field gradients and quadrupole couplings", "method": {"name": "r²SCAN", "program": "our DFT code", "known_error": "In our tests on 74 crystals, 83 quadrupole couplings of various elements lay typically 10% from the measured ones, and within 25% four times in five, though small ones can be far off."}, "notes": ["The gradients are for atoms at rest. Vzz is the tensor's principal value of largest size. A coupling is the size of eQVzz/h, for the isotope's tabulated quadrupole moment Q (Stone, IAEA, INDC(NDS)-0833, 2021).", "The gradient at Pd is what is left of large parts that cancel. In our repeats of gradients over 0.3 × 10²¹ V/m² that passed our other checks, our DFT code's and VASP's sizes differed by over a quarter at 3 of 36 sites of Pd and 12 of 55 of Pt."], "caution": "Some of these results are doubtful; see the notes after them.", "structure": {"cell": {"a": 3.277, "b": 13.354, "c": 4.202}, "sites": [["Nb", "4c", 0, 0.2487, 0.25], ["Pd", "4c", 0, 0.9182, 0.25], ["Zn", "4c", 0, 0.5764, 0.25]], "relaxed_in": "r²SCAN", "starting_structure": "a calculated one from the Alexandria database"}, "values": {"sites": {"Nb": {"Vzz_1e21_V_per_m2": 7.35, "asymmetry": 0.01, "Vzz_axis": "along c", "isotope": "93Nb", "quadrupole_coupling_size_MHz": 56.8, "highest_NQR_line_MHz": 9.47}, "Pd": {"Vzz_1e21_V_per_m2": 4.45, "asymmetry": 0.42, "isotope": "105Pd", "quadrupole_coupling_size_MHz": 71.0, "highest_NQR_line_MHz": 20.6}, "Zn": {"Vzz_1e21_V_per_m2": -0.98, "asymmetry": 0.86, "isotope": "67Zn", "quadrupole_coupling_size_MHz": 2.88, "highest_NQR_line_MHz": 0.778}}}, "ground_state": {"method": "r²SCAN", "program": "our DFT code", "energy_above_hull_meV_per_atom": 67, "magnetic_order": "none"}, "notes_on_the_results": {"notes": ["By Löwdin's projections, Nb's d orbitals hold 4.52 electrons, and dxy + dx²−y² − (dxz + dyz)/2 − dz² is −0.20, with z along the axis of Vzz. These counts move charge from anions to cations, so they compare only between sites with like neighbours, and to about 0.03 electron. A positive imbalance makes Vzz more positive, but uneven p orbitals, which aren't counted, often outweigh it.", "At Pd and Zn, a coarser mesh of k-points may change the gradient by up to a quarter, or by 0.04 × 10²¹ V/m² where it is small.", "Where the asymmetry is near 1, Vzz's sign and axis say little."]}, "run_times": {"this_property": ["Our DFT code, r²SCAN single point with electric field gradients (6 atoms, 4,320 k-points): 17 s on 16 vCPUs (AMD EPYC).", "Our DFT code, r²SCAN single point with electric field gradients (6 atoms, 2,080 k-points): 19 s on 4 vCPUs (AMD EPYC).", "Our DFT code, r²SCAN single point (6 atoms, 900 k-points): 14 s on 4 vCPUs (AMD EPYC).", "Together these used 6.7 vCPU-minutes."]}}